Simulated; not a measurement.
{"formula": "La2Au2SnGe", "space_group": "P3m1", "property": "Mössbauer parameters", "of": {"nucleus": "197Au"}, "method": {"name": "r²SCAN", "program": "dft", "known_error": "Those of linear gold(I) were 11 to 38% too small, and those of square-planar gold(III) up to 1.9 mm/s off, most of all where the measured one is near zero."}, "notes": ["Spin–orbit coupling is left out, which can move the gradients at and beside Au and Sn. In our tests it moved some heavy elements' by next to nothing, and Bi's in Bi₂Se₃ by over half.", "The line was fitted to shifts from −1.47 to +2.45 mm/s, so one outside that range may be further off."], "structure": {"cell": {"a": 4.627, "c": 8.184}, "sites": [["La", "1a", 0, 0, 0], ["La", "1a", 0, 0, 0.4834], ["Au", "1b", "1/3", "2/3", 0.224], ["Au", "1c", "2/3", "1/3", 0.713], ["Sn", "1b", "1/3", "2/3", 0.7649], ["Ge", "1c", "2/3", "1/3", 0.2677]], "relaxed_in": "r²SCAN", "starting_structure": "a calculated one from the Open Quantum Materials Database"}, "values": {"sites": {"Au1": {"isomer_shift_mm_per_s": null, "quadrupole_splitting_mm_per_s": 3.38, "Vzz_1e21_V_per_m2": 31.9, "asymmetry": 0, "Vzz_axis": "along c"}, "Au2": {"isomer_shift_mm_per_s": null, "quadrupole_splitting_mm_per_s": 4.03, "Vzz_1e21_V_per_m2": 38.0, "asymmetry": 0, "Vzz_axis": "along c"}}}, "ground_state": {"method": "r²SCAN", "program": "dft", "energy_above_hull_meV_per_atom": 22, "magnetic_order": "none"}, "notes_on_the_results": {"notes": ["The parameters are for atoms at rest. Velocities are for the γ ray of 77.3 keV. The splitting has the sign of eQVzz, for the ground level's tabulated quadrupole moment Q of +547 mb (Stone, IAEA, INDC(NDS)-0833, 2021). A site's number counts its element's sites in the structure's order.", "At Au1 the isomer shift comes out as +3.75 mm/s.", "At Au2 the isomer shift comes out as +3.78 mm/s.", "By Löwdin's projections in the DFT code, Au1's d orbitals hold 9.57 electrons, and dxy + dx²−y² − (dxz + dyz)/2 − dz² is −0.07, with z along the axis of Vzz; Au2's d orbitals hold 9.61 electrons, and dxy + dx²−y² − (dxz + dyz)/2 − dz² is −0.06, with z along the axis of Vzz. These counts move charge from anions to cations, so they compare only between sites with like neighbours, and to about 0.03 electron. A positive imbalance makes Vzz more positive, but uneven p orbitals, which aren't counted, often outweigh it.", "The isomer shift is against a source in Pt, from the density at the nucleus by a straight line that is fitted to the measured shifts of 12 sites. It misses those by nearly a fifth of their range, so the shift isn't given as a value."]}, "run_times": {"this_property": ["r²SCAN single point with electric field gradients (6 atoms, 3,000 k-points): 1.8 min on 4 vCPUs (Intel Xeon).", "r²SCAN single point with electric field gradients on a coarser k-mesh as a check (6 atoms, 1,536 k-points): 2.5 min on 4 vCPUs (Intel Xeon).", "r²SCAN single point (6 atoms, 648 k-points): 22 s on 4 vCPUs (AMD EPYC).", "Together these used 19 vCPU-minutes."]}}